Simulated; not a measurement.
{"formula": "CaZnOS", "space_group": "Pca2_1", "property": "orbital make-up of the electronic states", "method": {"name": "r²SCAN, with Löwdin's projections of the states", "program": "our DFT code", "known_error": "In our tests on 61 crystals, our DFT code and VASP agreed within 0.05 eV on a centre and 1 point on a share nine times in ten, but another choice of orbitals often changes a share by 10 to 60% of itself, and typically moves a centre by 0.1 eV, or by 0.3 for an early metal's d and 0.7 for a metal's p."}, "notes": ["Our DFT code projects the states on free atoms' orbitals, made orthogonal by Löwdin's method, and our own script averages over energy, so counts and shares are approximate.", "A shell's centre is the mean energy of the middle 80% of its filled states, over all its element's atoms, and its marks are the means around their 10% and 90% points. Its count includes its share of the bonds, so a formally empty shell has one too.", "What a shell has below the lowest energy that is counted, as in the 2s bands of N, O and F, is left out, so its count can be short.", "In our tests against measurement (in arXiv:1505.05245 and arXiv:2007.11150), r²SCAN put the d states of Zn and Cd 1.6 to 3.2 eV too high.", "Energies are from the valence-band top, and states are counted down to −12 eV, or −17 for Zn 3d. A shell may have gaps between its marks, so its centre is a mean and needn't be a level. Weight in a distant band can pull a mark far out, and the centre too.", "The shares of the highest filled and the lowest empty state are means over any states that are degenerate with them. Those within 0.3 eV can differ, since a flatter band nearby can outweigh that state.", "The empty d shell of Ca is projected on for the shares, and not for the counts.", "The d shell of Ca is wide enough to take in part of the neighbours' states, so its weight in the filled states can be too high.", "The remaining notes are on the crystal's structure and ground state.", "The gap in r²SCAN is typically 20 to 30% too narrow, by our tests."], "caution": "Some of these results are doubtful; see the notes after them.", "structure": {"cell": {"a": 5.793, "b": 8.725, "c": 5.595}, "sites": [["Ca", "4a", 0.0007, 0.171, 0], ["Zn", "4a", 0.098, 0.5785, 0.0876], ["O", "4a", 0.0905, 0.5784, 0.4432], ["S", "4a", 0.007, 0.1616, 0.4994]], "relaxed_in": "r²SCAN", "starting_structure": "a calculated one from the Open Quantum Materials Database"}, "values": {"filled_shells": {"Zn 3d": {"electrons_per_atom": 9.9, "centre_eV": -4.97, "lower_mark_eV": -5.8, "upper_mark_eV": -2.8}, "O 2p": {"electrons_per_atom": 5.4, "centre_eV": -2.69, "lower_mark_eV": -5.7, "upper_mark_eV": -0.8}, "S 3p": {"electrons_per_atom": 5.4, "centre_eV": -1.54, "lower_mark_eV": -3.3, "upper_mark_eV": -0.6}}, "shares_within_0.3_eV_of_the_valence_band_top_percent": {"S 3p": 47, "O 2p": 38, "Zn 3d": 11, "Ca 3d": 2, "the rest": 2}, "shares_within_0.3_eV_of_the_conduction_band_bottom_percent": {"Ca 3d": 10, "S 3p": 6, "O 2p": 5, "the rest": 79}, "shares_of_the_highest_filled_state_percent": {"S 3p": 52, "O 2p": 36, "Zn 3d": 11, "the rest": 1}, "shares_of_the_lowest_empty_state_percent": {"Ca 3d": 8, "S 3p": 4, "O 2p": 3, "the rest": 85}}, "ground_state": {"method": "r²SCAN", "program": "our DFT code", "energy_above_hull_meV_per_atom": 53, "magnetic_order": "none"}, "notes_on_the_results": {"notes": ["The rest of the states lies in shells that aren't named, such as most elements' outer s, or in no orbital, as between the atoms. At the conduction-band bottom it is so large that the named shells are a poor description. Most metals' empty p shells aren't projected on, so their neighbours' counts and shares take in part of that weight.", "The remaining notes are on the crystal's structure and ground state.", "Another structure of this formula, one from the Materials Project in space group P6_3mc, lies 48 meV per atom below the crystal."]}, "run_times": {"this_property": ["Our DFT code, r²SCAN single point with density of states, 2 runs (16 atoms, 75 k-points, 700-point k-mesh for the density of states): 67 to 77 s each on 16 vCPUs (Intel Xeon).", "Of these, the runs added for the analysis of the shells (methods run: r²SCAN) used 21 vCPU-minutes.", "Of these, the runs added for the analysis of the band edges (methods run: r²SCAN) used 18 vCPU-minutes.", "A calculation may also rest on runs that weren't added for it."]}}